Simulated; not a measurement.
{"formula": "Cr3Mn3P2", "space_group": "C2", "property": "Bader charges", "method": {"name": "r²SCAN, with Bader's analysis of the density", "program": "our DFT code", "known_error": "In our tests on over 100 crystals, our DFT code's and VASP's mean charges of an element differed by 0.01 e in the median, and by about 0.3 e at most, in perchlorates, where our DFT code's match a calculation with all the electrons."}, "notes": ["Sites are numbered by element in the order of the structure's list, and are given only where an element's atoms differ by 0.05 e or more.", "A Bader charge is not an oxidation state: in a salt it's usually smaller, and in an alloy it also counts how the atoms share the space.", "Our own script averages the atoms' charges, and gives any maximum of the density on a bond between two like atoms of a non-metal or metalloid to those atoms.", "Electrons between the atoms, as in an electride, count as an atom's unless the density has a maximum there.", "The remaining notes are on the crystal's structure and ground state.", "r²SCAN puts the magnetic metals Cr, Fe and Co too low in energy beside many of their compounds, so one that has been made can seem unstable, most of all where that element is among its competing phases.", "r²SCAN can give a metal moments that are too large, or that the real one lacks, and can choose the wrong order.", "r²SCAN's large moments on Cr or Mn made several metals' volumes over 5% too large in our tests."], "values": {"mean_charges_e": {"Cr": 0.47, "Mn": 0.5, "P": -1.45}, "charges_of_unlike_sites_e": {"Cr1": 0.48, "Cr2": 0.43, "Cr3": 0.49, "Mn1": 0.59, "Mn2": 0.56, "Mn3": 0.36}, "mean_basin_volumes_Å3": {"Cr": 12.5, "Mn": 11.5, "P": 17.2}}, "structure": {"cell": {"a": 13.433, "b": 4.736, "c": 9.384, "beta": 134.58}, "sites": [["Cr", "4c", 0.0813, 0, 0.4707], ["Cr", "4c", 0.1111, 0.4653, 0.6919], ["Cr", "4c", 0.2112, 0.9881, 0.8779], ["Mn", "4c", 0.0399, 0.2274, 0.8996], ["Mn", "4c", 0.1398, 0.7469, 0.174], ["Mn", "4c", 0.1657, 0.4755, 0.4515], ["P", "4c", 0.0487, 0.7222, 0.8445], ["P", "4c", 0.2043, 0.2494, 0.2537]], "relaxed_in": "r²SCAN", "starting_structure": "a calculated one from the Materials Project"}, "ground_state": {"method": "r²SCAN", "program": "our DFT code", "energy_above_hull_meV_per_atom": 52, "magnetic_order": "antiferromagnetic"}, "run_times": {"this_property": ["Our DFT code, r²SCAN single point with Bader charges (32 atoms, 288 k-points, spin-polarised): 7.8 min on 16 vCPUs (AMD EPYC)."]}}